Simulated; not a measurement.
{"formula": "Ca5(BO3)3F", "space_group": "Cm", "property": "relaxed structure and ground state", "method": {"name": "r²SCAN+D4", "program": "dft", "in_general": "The crystal is relaxed with density functional theory in a plane-wave PAW code, using r²SCAN+D4, with spin. That is r²SCAN, a meta-GGA functional, with the D4 correction for dispersion forces. DFT starts from a learned potential's guess (PET-MAD or PET-OMat) where that lies near the starting structure, and from the starting structure too where the guess goes far. A few collinear magnetic orders are tried wherever a moment survives, and the relaxation keeps the starting symmetry unless such an order lowers it. All this is at 0 K, for perfectly ordered crystals, without zero-point energy, spin–orbit coupling or a Hubbard U. D4 adds an attraction between pairs of atoms, whose strength goes by their elements, their numbers of neighbours and their estimated charges, and a term for triples. For many elements the pairs' strength can change abruptly with the number of neighbours, which put steps of up to 40 meV per atom in the energies of their measured crystals as we scaled the cells. Such steps turned up with Be, Na, Mg, K, Ca, Cr, Mn, Fe, Co, Ni, Rb, Sr, Tc, Ru, Pd, In, Sn, Cs, Ba, Eu, Re, Os, Tl and Pb, though seldom with some of them. Smaller ones, of up to about 7 meV per atom, also turned up with some of the other elements, most often Mo and W."}, "notes": ["The dispersion term of r²SCAN+D4 can change abruptly with an atom's number of neighbours. As we scaled measured crystals' cells, this put steps of up to 25 meV per atom in the energies of some with Ca. We didn't check this crystal or its elements' references for such a step. One could make its cell and energy wrong."], "values": {"volume_Å3_per_atom": 12.47, "density_g_per_cm3": 2.93, "formation_energy_eV_per_atom": -3.258, "band_gap_eV": 4.95, "least_direct_gap_eV": 4.95, "magnetic_order": "none"}, "structure": {"cell": {"a": 8.102, "b": 15.997, "c": 3.525, "beta": 100.77}, "sites": [["Ca", "2a", 0, 0, 0], ["Ca", "4b", 0.1125, 0.3825, 0.2945], ["Ca", "4b", 0.2356, 0.1785, 0.6368], ["B", "2a", 0.3544, 0, 0.6767], ["B", "4b", 0.4202, 0.3042, 0.0512], ["O", "2a", 0.1822, 0, 0.5869], ["O", "4b", 0.058, 0.145, 0.0609], ["O", "4b", 0.2644, 0.3273, 0.8489], ["O", "4b", 0.4331, 0.2283, 0.2399], ["O", "4b", 0.4418, 0.0744, 0.7226], ["F", "2a", 0.7955, 0, 0.394]], "relaxed_in": "r²SCAN+D4", "starting_structure": "a measured one from the Crystallography Open Database", "before_relaxation": {"space_group": "Cm", "cell": {"a": 8.129, "b": 16.051, "c": 3.539, "beta": 100.94}, "sites": [["Ca", "2a", 0, 0, 0], ["Ca", "4b", 0.1125, 0.3825, 0.2958], ["Ca", "4b", 0.2343, 0.1782, 0.6337], ["B", "2a", 0.3556, 0, 0.674], ["B", "4b", 0.42, 0.3043, 0.047], ["O", "2a", 0.1826, 0, 0.581], ["O", "4b", 0.0566, 0.1439, 0.055], ["O", "4b", 0.263, 0.3278, 0.843], ["O", "4b", 0.4359, 0.2293, 0.235], ["O", "4b", 0.444, 0.0737, 0.722], ["F", "2a", 0.7952, 0, 0.388]]}}, "measured": ["Measured at an unlisted temperature: a = 8.129 Å, b = 16.051 Å, c = 3.539 Å and β = 100.94° (Acta Crystallographica C 45, 1861, 1989; COD 2018872). The relaxed volume is 1.0% smaller. In the measured cell, the relaxed fractional coordinates put every atom within 0.03 Å of its measured place."], "notes_on_the_results": {"notes": ["Relaxed Ca₅(BO₃)₃F: space group Cm, 18 atoms in the primitive cell, 12.47 Å³ per atom, 2.93 g/cm³", "Neighbours: Ca1 has 4 O (1 at 2.26, 1 at 2.31 and 2 at 2.37 Å) and 2 F at 2.35 and 2.45 Å [CaO₄F₂ octahedron, angles 81 to 101°]. Ca2 has 5 O (2 at 2.28, 2 at 2.33 and 1 at 2.34 Å) and 1 F at 2.38 Å [CaO₅F octahedron, angles 80 to 99°]. Ca3 has 8 O (6 at 2.32 to 2.54 and 2 at 2.89 to 2.98 Å). B1 and B2 have 3 O at 1.37 to 1.38 Å. O1 has 1 B at 1.37 Å and 4 Ca (1 at 2.26, 1 at 2.31 and 2 at 2.89 Å). O2, O3 and O5 have 1 B at 1.38 Å and 3 Ca at 2.28 to 2.49 Å. O4 has 1 B at 1.38 Å and 4 Ca (3 at 2.28 to 2.54 and 1 at 2.98 Å). F has 4 Ca (1 at 2.35, 2 at 2.38 and 1 at 2.45 Å). The shortest Ca–B distance is 2.76 Å and Ca–Ca 3.52 Å.", "Formation energy: −3.258 eV per atom, from fcc Ca (space group Fm-3m), α-rhombohedral B (space group R-3m), O₂ molecules and F₂ molecules.", "Magnetism: no moments survive from a start with parallel spins.", "Band gap (r²SCAN+D4): 4.95 eV, direct, at Γ."]}, "run_times": {"this_calculation": ["r²SCAN+D4 single point (18 atoms, 48 k-points, spin-polarised): 19 s on 4 vCPUs (AMD EPYC).", "r²SCAN+D4 single point (18 atoms, 192 k-points): 8 s on 16 vCPUs (AMD EPYC).", "r²SCAN+D4 relaxation (18 atoms, 48 k-points, 5 steps): 7 s on 16 vCPUs (AMD EPYC).", "r²SCAN+D4 single point with band energies (18 atoms, 48 k-points, bands at 94 k-points): 14 s on 16 vCPUs (Intel Xeon).", "r²SCAN+D4 single point with band energies (18 atoms, 48 k-points, bands at 15 k-points): 12 s on 4 vCPUs (AMD EPYC).", "Together these used 9.8 vCPU-minutes."]}}